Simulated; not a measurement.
{"formula": "In3Sn3Se8", "space_group": "R-3m", "property": "Bader charges", "method": {"name": "r²SCAN+rVV10, with Bader's analysis of the density", "program": "our DFT code", "known_error": "In our tests on over 100 crystals, our DFT code's and VASP's mean charges of an element differed by 0.01 e in the median, and by about 0.3 e at most, in perchlorates, where our DFT code's match a calculation with all the electrons."}, "notes": ["Sites are numbered by element in the order of the structure's list, and are given only where an element's atoms differ by 0.05 e or more.", "A Bader charge is not an oxidation state: in a salt it's usually smaller, and in an alloy it also counts how the atoms share the space.", "Our own script averages the atoms' charges, and gives any maximum of the density on a bond between two like atoms of a non-metal or metalloid to those atoms.", "Electrons between the atoms, as in an electride, count as an atom's unless the density has a maximum there.", "The values leave out spin–orbit coupling."], "structure": {"cell": {"a": 8.093, "c": 21.034}, "sites": [["In", "3a", 0, 0, 0], ["In", "6c", 0, 0, 0.369], ["Sn", "9d", 0.5, 0, 0.5], ["Se", "6c", 0, 0, 0.2465], ["Se", "18h", 0.1581, 0.8419, 0.0801]], "relaxed_in": "r²SCAN+rVV10", "starting_structure": "a calculated one from the Alexandria database"}, "values": {"mean_charges_e": {"In": 1.16, "Sn": 1.04, "Se": -0.83}, "charges_of_unlike_sites_e": {"In1": 1.27, "In2": 1.11}, "mean_basin_volumes_Å3": {"In": 20.8, "Sn": 21.8, "Se": 33.7}}, "ground_state": {"method": "r²SCAN+rVV10", "program": "our DFT code", "energy_above_hull_meV_per_atom": 108, "magnetic_order": "none"}, "run_times": {"this_property": ["Our DFT code, r²SCAN+rVV10 single point with Bader charges (14 atoms, 6×6×6 k-mesh): 9 s on 16 vCPUs (AMD EPYC)."]}}